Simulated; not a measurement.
{"formula": "LaYZn2As2O2", "space_group": "P4mm", "property": "point defect", "of": {"defect": "Li on Zn's site"}, "method": {"name": "r²SCAN supercell at one k-point, searched from several starting structures in PBEsol, corrected for its size, and set against HSE06's band edges", "program": "VASP 6.6.1, with our DFT code for the band edges and the permittivity, and pydefect 0.10.1 for the correction", "known_error": "Twenty-four acceptors' levels were 0.26 eV from measured ones on average, and mostly too deep; formation energies were 0.5 eV off for Schottky and Frenkel pairs, nearly all in halides, and a like calculation of neutral oxygen vacancies was 0.8 eV off."}, "notes": ["Charges from +1 to −1 were calculated, in a supercell of 64 atoms whose images lie 11.4 Å apart. There, at one mean-value k-point, away from Γ, VASP relaxed eight defect structures with PBEsol, and then, with r²SCAN, the best at each charge that the defect held. A relaxation stops, often at its first step in the second functional, once it is predicted to gain under 4 meV more in the first or 8 meV in the second, and that gain is counted. One that runs out of steps may have up to 50 meV left. The size correction (after Kumagai and Oba) uses a static permittivity of 19 to 28 by axis.", "Only the nearest neighbours are listed, so longer bonds may be left out.", "The remaining notes are on the crystal's structure and ground state.", "The gap in r²SCAN is typically 20 to 30% too narrow, by our tests."], "values": {"host_band_gap_eV": 1.57, "stable_charges": [0, -1], "transition_levels": [{"charges": "0/-1", "above_valence_band_eV": 0.01, "below_conduction_band_eV": 1.56, "kind": "shallow acceptor"}], "formation_energy_with_fermi_level_at_valence_band_top_eV": {"0": 0.56, "-1": 0.57}, "formation_energy_with_fermi_level_in_mid_gap_eV": -0.21, "growth_for_these_energies": {"favours_the_defect": "most", "chemical_potentials_from_elements_at_0_K_eV": {"Li": -1.35, "Zn": -0.39}, "in_equilibrium_with": ["the phases into which the crystal would decompose, in its place", "solid YZnAsO from the Materials Project", "solid YAs from the Materials Project", "solid ZnAs₂ from the Materials Project", "solid Y₂O₃ from the Materials Project", "solid LiZnAs from the Materials Project"]}}, "structure": {"cell": {"a": 4.014, "c": 9.005}, "sites": [["La", "1a", 0, 0, 0], ["Y", "1b", 0.5, 0.5, 0.2555], ["Zn", "2c", 0.5, 0, 0.6294], ["As", "1a", 0, 0, 0.456], ["As", "1b", 0.5, 0.5, 0.8042], ["O", "2c", 0.5, 0, 0.1415]], "relaxed_in": "r²SCAN", "starting_structure": "a calculated one from the Open Quantum Materials Database"}, "ground_state": {"method": "r²SCAN", "program": "our DFT code", "energy_above_hull_meV_per_atom": 10, "magnetic_order": "none"}, "notes_on_the_results": {"notes": ["Aligned by the mean electrostatic potential, HSE06's valence-band top lies 0.22 eV below r²SCAN's, and its conduction-band bottom 0.21 eV above r²SCAN's, whose gap is 1.14 eV with the supercell's settings. Unless it is said below, a deep level stays put while those edges move, so its depth changes by that edge's shift.", "The level (0/−1) is shallow: no deeper state of its hole was found by a search that began in PBEsol, and a hydrogen-like model with a calculated band mass of 0.63 free-electron masses binds it by roughly 0.014 eV.", "At a charge of −1, it has 4 As at 2.59 Å and 4 Zn at 2.78 Å, where Zn had 4 As at 2.55 Å and 4 Zn at 2.84 Å.", "These energies put the crystal 10 meV per atom above its competing phases of other formulas, which is within the functional's error, so it is taken as level with them, which narrows the chemical potentials' range or fixes them.", "O₂ is taken as no richer than at 1000 K and 1 bar, and all else is at 0 K. With the Fermi level less than 1.00 eV below the conduction-band bottom its energy is below zero, so it would form until it had pushed the Fermi level back."]}, "run_times": {"this_property": ["Our DFT code, r²SCAN single point (8 atoms, 64 k-points): 22 s on 4 vCPUs (Intel Xeon).", "Our DFT code, HSE06 single point with band energies (8 atoms, 147 k-points, bands at 1 k-point): 1.8 min on 16 vCPUs (Intel Xeon).", "Our DFT code, r²SCAN single point with band energies (8 atoms, 128 k-points, bands at 4 k-points): 14 s on 4 vCPUs (Intel Xeon).", "Our DFT code, r²SCAN DFPT Γ-point phonons, permittivity and Born charges with their ground state (8 atoms, 144 k-points, 486-point k-mesh for the density and further k-points of its own for the field's response): 90 s on 16 vCPUs (Intel Xeon).", "pydefect, finite-size charge corrections, 7 runs: 1 to 4 s each on 4 vCPUs, summing to 18 s.", "Its runs, timed or not, include those on the perfect crystal, and any on an element, but not those behind its hull of competing phases."]}}